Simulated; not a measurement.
{"conductor": "Mo (bcc)", "grain_boundary": "asymmetric 35.4° boundary (1 -4 1)/(-11 -4 5) (Σ27)", "guest": "O", "series": ["One O atom in each repeat of the asymmetric 35.4° boundary (1 -4 1)/(-11 -4 5) (Σ27) of Mo (bcc)"], "method_of_the_energies": "Plane-wave PAW DFT in our DFT code, at 0 K, without vibrations or spin–orbit coupling. The periodic cell has 250 atoms, and two boundaries about 16 Å apart, which an inversion makes alike. r²SCAN relaxed its atoms (to 0.015 eV/Å, on a coarser mesh, and without the program's test for saddles) and its third vector. The energies are single points on a mesh of 16 k-points in the whole zone, in a single layer along the normal, with a Gaussian smearing of 0.15 eV extrapolated to none, and with the search for lower electronic states on. Those in PBEsol and RPBE are on r²SCAN's structures, scaled evenly to each method's own bulk volume. The plane waves fade out smoothly around 540 eV in r²SCAN, 510 eV in PBEsol and 510 eV in RPBE. The segregation energy is the cost of moving the guest to the boundary from the perfect crystal, so a negative one favours the boundary. In the perfect crystal the guest has the lowest of 3 forms that r²SCAN relaxed, in holes that a learned potential proposed or in an atom's place. That cell is fixed, and has 144 sites and 64 k-points. Any of the host's atoms that are gained or lost count at the bulk's energy. The clean boundary has the same cutoffs and k-points.", "method_of_the_resistance": "Landauer transmission at zero bias between two semi-infinite perfect crystals, from plane-wave PAW DFT in our DFT code, in r²SCAN, PBEsol and LAK (the meta-GGA of Lebeda, Aschebrock and Kümmel), all on one structure. The junction's potential comes from a slab of 367 atoms, with about 15 Å or more of each crystal, k-points that span 38 Å or more, a Gaussian smearing of 0.1 eV and no search for lower electronic states. Each crystal's potential comes from a bulk run of its own. The plane waves fade out smoothly around 540 eV in r²SCAN, 510 eV in PBEsol and 570 eV in LAK. The conductance per area, G, is averaged over the electrons' energies at 300 K, with the atoms at rest, and is summed over 42 inequivalent k-points in r²SCAN, on a fixed mesh of 10×8. With G₁ and G₂ the perfect crystals' ballistic conductances, the specific resistance is 1/G − (1/G₁ + 1/G₂)/2, a formula that takes the arriving electrons' directions to be randomised. 1 fΩ m² is 10⁻¹⁵ Ω m². The junction is one boundary of the periodic cell, cut midway to the next on each side, and not relaxed again. The program's second, refined self-consistent run was left out.", "structure_found_by": "The clean boundary is the lowest that r²SCAN relaxed after a search on learned potentials. The learned potential PET-MAD relaxed one O atom in each of 211 of the boundary's holes, which gave 87 unlike sites that lie within 4 Å of its plane and beside a disturbed atom. This series takes that potential's three lowest, and others spread evenly over its ranks. This one was number 3 from the lowest, and r²SCAN relaxed it, with no annealing. The guests repeat with the cell.", "tests": "For three lone O and C atoms at such boundaries in Ru and Cu, finer meshes at the boundary changed the segregation energy by at most 0.025 eV (2.5%). A finer sum over k-points, with 15 Å of each crystal in place of 11, changed the added resistance by at most 3% of itself. Thicker grains weren't tested with a guest. Without one, grains about 1.7 times as thick changed the resistance by 7% in MoSi2, by 4% in Cu and by under 2% in seven other conductors. On 15 ordered grain boundaries in 11 conductors, 25 Å of each crystal in the slab changed the resistance by at most 0.5%. As a second code, SIESTA with TBtrans repeated 21 of our smaller general boundaries and faults in PBEsol, on the same structures and by the same formula. Of those, 9 had guests, and all were drawn at random. Our DFT code's whole resistance differed from SIESTA's by a median 0.9%, and by at most 19%.", "lab_check": "We found no usable measurement of what a known amount of an impurity adds to a boundary's resistance. On elemental metals' clean boundaries this method missed its lab check, as in earlier studies, since real polycrystals resisted up to several times as much. These energies haven't been compared with measurements.", "geometry": {"chosen": "At random, from the boundaries with unlike planes on the two sides that fit a small periodic cell, are turned by over 15° and lie over 10° from a symmetric one, leaving out those near Σ3 to Σ11. It stands for a general boundary, but isn't a draw from a real film's.", "lower grain": {"plane": "(1 -4 1)", "along_x": "[-1 -1 -3]"}, "upper grain": {"plane": "(-11 -4 5)", "along_x": "[-1 -1 -3]"}, "disorientation_deg": 35.4, "that_smallest_equivalent_rotation's_axis_from_the_boundary's_normal_deg": 18, "sigma": 27, "largest_strain_of_either_grain_in_the_plane_percent": 0.0, "r²SCAN_lattice_constants_A": [3.151, 3.151, 3.151]}, "guests_per_nm2": 0.79, "segregation_energy_eV": {"r²SCAN": -2.49, "PBEsol": -2.49, "RPBE": -2.36}, "resistance": {"r²SCAN": {"specific_resistance_fOhm_m2": 0.962, "conductance_per_fOhm_m2": 0.5612, "perfect_crystal's_ballistic_conductance_per_fOhm_m2": {"lower grain": 1.23, "upper grain": 1.21}, "percent_of_channels_reflected": {"lower grain": 54.3, "upper grain": 53.6}, "percent_that_must_reflect_for_want_of_a_channel_at_the_same_wavevector_of_this_cell": {"lower grain": 3.0, "upper grain": 2.0}, "change_in_the_resistance_on_every_other_k_point_percent": -0.8}, "PBEsol": {"specific_resistance_fOhm_m2": 0.922, "conductance_per_fOhm_m2": 0.5827, "perfect_crystal's_ballistic_conductance_per_fOhm_m2": {"lower grain": 1.27, "upper grain": 1.25}, "percent_of_channels_reflected": {"lower grain": 54.1, "upper grain": 53.4}, "percent_that_must_reflect_for_want_of_a_channel_at_the_same_wavevector_of_this_cell": {"lower grain": 3.0, "upper grain": 2.0}, "change_in_the_resistance_on_every_other_k_point_percent": -0.1}, "LAK": {"specific_resistance_fOhm_m2": 1.01, "conductance_per_fOhm_m2": 0.5367, "perfect_crystal's_ballistic_conductance_per_fOhm_m2": {"lower grain": 1.19, "upper grain": 1.16}, "percent_of_channels_reflected": {"lower grain": 54.7, "upper grain": 53.9}, "percent_that_must_reflect_for_want_of_a_channel_at_the_same_wavevector_of_this_cell": {"lower grain": 4.0, "upper grain": 2.0}, "change_in_the_resistance_on_every_other_k_point_percent": -1.0}}, "its_range_across_methods_as_percent_of_their_mean": 9.3, "resistivity_that_one_such_boundary_across_a_line_every_10_nm_would_add_uOhm_cm": {"r²SCAN": 9.62, "PBEsol": 9.22, "LAK": 10.1}, "the_clean_boundary": {"r²SCAN_energy_J_m2": 2.17, "specific_resistance_fOhm_m2": {"r²SCAN": 0.944, "PBEsol": 0.908, "LAK": 0.996}}, "added_resistance": {"fOhm_m2": {"r²SCAN": 0.017, "PBEsol": 0.014, "LAK": 0.016}, "as_percent_of_the_clean": {"r²SCAN": 1.8, "PBEsol": 1.5, "LAK": 1.6}, "agreement": "Every method has the resistance rise.", "fOhm_m2_on_every_other_k_point": {"r²SCAN": 0.011, "PBEsol": 0.011, "LAK": 0.011}}, "the_boundary": {"about": "In r²SCAN, against the perfect crystal with as many atoms. An atom is disturbed if its dozen or so nearest neighbours lie, as a root mean square, over 0.27 Å from their places on either side. Those counts, the distances and the holes are of the host's atoms alone. A guest's neighbours reach to 1.25 times its shortest bond to another element, allowing for the atoms' sizes.", "guests": [{"height_over_the_boundary's_plane_A": 0.1, "neighbours_A": [["Mo", 2.01], ["Mo", 2.17], ["Mo", 2.17], ["Mo", 2.19]], "Voronoi_volume_A3": 12.2, "Bader_charge_e": -1.22}], "the_guest_in_the_bulk": {"sort": "an added atom", "neighbours_A": [["Mo", 1.94], ["Mo", 1.94], ["Mo", 2.12], ["Mo", 2.2], ["Mo", 2.28], ["Mo", 2.42]], "Voronoi_volume_A3": 9.8, "Bader_charge_e": -1.28}, "farthest_that_a_host_atom_moved_A": 0.35, "with_the_guests": {"repeat's_area_A2": 126.3, "excess_volume_A3_per_A2": 0.25, "disturbed_atoms_per_nm2": 28.5, "thickness_of_their_layer_A": 4.8, "change_in_pairs_within_3.8_A_per_nm2": {"Mo–Mo": -9.5}, "shortest_distances_A": {"Mo–Mo": {"here": 2.42, "in_the_bulk": 2.73}}, "roomiest_hole's_distance_to_its_atoms_A": {"here": 2.3, "in_the_bulk": 1.76}}, "clean": {"repeat's_area_A2": 126.3, "excess_volume_A3_per_A2": 0.23, "disturbed_atoms_per_nm2": 28.5, "thickness_of_their_layer_A": 4.8, "change_in_pairs_within_3.8_A_per_nm2": {"Mo–Mo": -9.5}, "shortest_distances_A": {"Mo–Mo": {"here": 2.41, "in_the_bulk": 2.73}}, "roomiest_hole's_distance_to_its_atoms_A": {"here": 2.3, "in_the_bulk": 1.76}}}, "structure": {"repeat_in_the_plane_A": [[10.4499, 0.0, 0.0], [0.475, 12.0915, 0.0]], "lower_crystal": {"fills_the_heights_below_A": 0.0, "vectors_A": [[-1.9, -4.0305, 0.0], [5.225, 0.0, 0.0], [-2.85, -1.1196, 0.7426]], "atoms_A": [["Mo", 2.612, 8.621, -0.371]]}, "atoms_between_A": [["Mo", 8.324, 3.474, 0.323], ["Mo", 3.099, 3.476, 0.323], ["Mo", 6.888, 11.53, 0.38], ["Mo", 1.661, 11.532, 0.38], ["Mo", 4.976, 7.496, 0.403], ["Mo", 10.205, 7.495, 0.407], ["Mo", 0.25, 2.352, 1.079], ["Mo", 5.472, 2.351, 1.082], ["Mo", 7.355, 6.387, 1.133], ["Mo", 2.13, 6.386, 1.137], ["Mo", 9.26, 10.399, 1.161], ["Mo", 4.035, 10.401, 1.165], ["Mo", 7.843, 1.229, 1.815], ["Mo", 2.613, 1.229, 1.821], ["Mo", 9.727, 5.268, 1.83], ["Mo", 4.503, 5.269, 1.838], ["Mo", 6.396, 9.284, 1.906], ["Mo", 1.172, 9.284, 1.911], ["Mo", 1.657, 4.159, 2.532], ["Mo", 6.878, 4.156, 2.54], ["Mo", 4.994, 0.106, 2.594], ["Mo", 10.217, 0.108, 2.598], ["Mo", 8.76, 8.168, 2.656], ["Mo", 3.537, 8.17, 2.657], ["Mo", 4.045, 3.033, 3.265], ["Mo", 9.277, 3.039, 3.268], ["Mo", 2.611, 11.073, 3.356], ["Mo", 7.835, 11.069, 3.359], ["Mo", 5.896, 7.057, 3.38], ["Mo", 0.667, 7.058, 3.383], ["Mo", 6.484, 1.896, 4.018], ["Mo", 1.251, 1.903, 4.02], ["Mo", 8.261, 5.963, 4.097], ["Mo", 3.046, 5.971, 4.1], ["Mo", 10.212, 9.929, 4.159], ["Mo", 4.987, 9.934, 4.159], ["Mo", 5.4, 4.803, 4.751], ["Mo", 3.6, 0.816, 4.761], ["Mo", 8.827, 0.8, 4.762], ["Mo", 10.624, 4.838, 4.772], ["Mo", 7.305, 8.801, 4.924], ["Mo", 2.07, 8.791, 4.93], ["Mo", 7.908, 3.818, 5.392], ["Mo", 2.619, 3.861, 5.422], ["Mo", 1.252, 11.779, 5.533], ["Mo", 6.468, 11.787, 5.536], ["Mo", 4.425, 7.65, 5.688], ["Mo", 9.605, 7.641, 5.711], ["Mo", 5.204, 2.544, 6.097], ["Mo", 10.416, 2.561, 6.122], ["Mo", 3.479, 10.519, 6.259], ["Mo", 8.703, 10.515, 6.261], ["Mo", 6.635, 6.362, 6.362], ["Mo", 1.339, 6.363, 6.415], ["Mo", 2.634, 2.129, 7.118], ["Mo", 7.883, 2.138, 7.133], ["O", 5.602, 4.715, 7.333], ["Mo", 6.082, 9.729, 7.337], ["Mo", 0.869, 9.732, 7.339], ["Mo", 9.608, 0.148, 7.544], ["Mo", 4.383, 0.176, 7.554], ["Mo", 3.643, 5.12, 7.559], ["Mo", 9.258, 5.122, 7.602], ["Mo", 2.743, 7.823, 7.798], ["Mo", 7.987, 7.811, 7.798], ["Mo", 10.515, 2.916, 8.51], ["Mo", 5.32, 2.93, 8.529], ["Mo", 6.709, 0.431, 8.587], ["Mo", 1.489, 0.427, 8.589], ["Mo", 10.255, 7.927, 8.91], ["Mo", 5.022, 7.93, 8.918], ["Mo", 3.444, 10.326, 8.931], ["Mo", 8.665, 10.317, 8.936], ["Mo", 6.432, 5.613, 9.152], ["Mo", 1.152, 5.652, 9.175], ["Mo", 2.505, 3.376, 9.516], ["Mo", 7.759, 3.358, 9.557], ["Mo", 9.106, 1.057, 9.899], ["Mo", 3.88, 1.069, 9.905], ["Mo", 5.828, 10.784, 10.05], ["Mo", 0.605, 10.785, 10.053], ["Mo", 7.268, 8.489, 10.267], ["Mo", 2.045, 8.502, 10.272], ["Mo", 3.511, 6.204, 10.413], ["Mo", 8.716, 6.207, 10.414], ["Mo", 10.106, 3.934, 10.787], ["Mo", 4.873, 3.926, 10.816], ["Mo", 6.283, 1.549, 11.07], ["Mo", 1.057, 1.552, 11.078], ["Mo", 8.19, 11.332, 11.32], ["Mo", 2.965, 11.336, 11.323], ["Mo", 4.425, 9.005, 11.512], ["Mo", 9.648, 9.003, 11.513], ["Mo", 5.851, 6.719, 11.707], ["Mo", 0.632, 6.724, 11.712], ["Mo", 2.028, 4.422, 11.987], ["Mo", 7.257, 4.424, 11.988], ["Mo", 8.668, 2.107, 12.286], ["Mo", 3.438, 2.108, 12.287], ["Mo", 5.345, 11.849, 12.537], ["Mo", 10.57, 11.852, 12.537], ["Mo", 6.787, 9.54, 12.76], ["Mo", 1.565, 9.542, 12.761], ["Mo", 2.993, 7.232, 12.964], ["Mo", 8.219, 7.233, 12.967], ["Mo", 9.632, 4.956, 13.224], ["Mo", 4.407, 4.951, 13.231], ["Mo", 0.594, 2.627, 13.498], ["Mo", 5.822, 2.625, 13.499], ["Mo", 2.027, 0.297, 13.766], ["Mo", 7.253, 0.296, 13.766], ["Mo", 9.16, 10.059, 14.004], ["Mo", 3.935, 10.057, 14.004], ["Mo", 10.588, 7.76, 14.234], ["Mo", 5.364, 7.759, 14.236], ["Mo", 1.556, 5.463, 14.465], ["Mo", 6.782, 5.464, 14.464], ["Mo", 8.199, 3.155, 14.724], ["Mo", 2.974, 3.154, 14.726], ["Mo", 4.403, 0.821, 14.986], ["Mo", 9.628, 0.823, 14.988], ["Mo", 1.088, 10.59, 15.241], ["Mo", 6.314, 10.589, 15.243], ["Mo", 7.732, 8.28, 15.483], ["Mo", 2.509, 8.279, 15.486]], "upper_crystal": {"fills_the_heights_above_A": 15.601, "vectors_A": [[-5.225, 0.0, 0.0], [-0.475, -12.0915, 0.0], [1.425, -2.3138, 0.2475]], "atoms_A": [["Mo", 2.507, 8.289, 15.477]]}}, "run_times": ["relaxations of the guest in the boundary's holes, on the learned potential PET-MAD (250 atoms): 945 s on 32 vCPUs (AMD EPYC).", "r²SCAN relaxation of the boundary with its guest, in our DFT code (250 atoms): 20 s on one H200.", "r²SCAN single points of the grains' perfect crystals, in our DFT code, 2 runs (1 atoms): 8 to 16 s each on one H200.", "r²SCAN relaxation of the clean boundary, in our DFT code (248 atoms): 13 s on one H200.", "relaxations of the guest in the perfect crystal's holes, on the learned potential PET-MAD (145 atoms): 72 s on 32 vCPUs (AMD EPYC).", "r²SCAN relaxation of the guest in the perfect crystal, in our DFT code, 3 runs (144 to 145 atoms): 22 to 33 s each on one H200.", "r²SCAN single point of the perfect supercell, in our DFT code, 2 runs (144 atoms): 8 to 79 s each on one H200.", "r²SCAN single point of the guest in the perfect crystal, in our DFT code (145 atoms): 90 s on one H200.", "PBEsol relaxation of the bulk, in our DFT code (1 atoms): 7 s on 16 vCPUs (AMD EPYC).", "PBEsol single point of the guest in the perfect crystal, in our DFT code (145 atoms): 57 s on one H200.", "PBEsol single point of the perfect supercell, in our DFT code (144 atoms): 38 s on one H200.", "RPBE relaxation of the bulk, in our DFT code (1 atoms): 9 s on 16 vCPUs (AMD EPYC).", "RPBE single point of the guest in the perfect crystal, in our DFT code (145 atoms): 58 s on one H200.", "RPBE single point of the perfect supercell, in our DFT code (144 atoms): 38 s on one H200.", "r²SCAN single point of the bicrystal with its guests, in our DFT code (250 atoms): 186 s on one H200.", "PBEsol single point of the bicrystal with its guests, in our DFT code (250 atoms): 90 s on one H200.", "PBEsol single points of the grains' perfect crystals, in our DFT code (1 atoms): 12 s on one H200.", "RPBE single point of the bicrystal with its guests, in our DFT code (250 atoms): 90 s on one H200.", "RPBE single points of the grains' perfect crystals, in our DFT code (1 atoms): 26 s on one H200.", "r²SCAN single point of the bicrystal, in our DFT code (248 atoms): 186 s on one H200.", "PBEsol single point of the bicrystal, in our DFT code (248 atoms): 91 s on one H200.", "RPBE single point of the bicrystal, in our DFT code (248 atoms): 102 s on one H200.", "r²SCAN transmission in our DFT code, 2 runs (366 to 367 atoms): 341 to 342 s each on one H200.", "PBEsol transmission in our DFT code, 2 runs (366 to 367 atoms): 305 to 330 s each on one H200.", "LAK transmission in our DFT code, 2 runs (366 to 367 atoms): 389 to 398 s each on one H200.", "r²SCAN relaxation of the boundary with its guests taken out again, in our DFT code (248 atoms): 21 s on one H200."]}